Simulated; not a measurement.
{"formula": "Cs4SnGeS6", "space_group": "Cm", "property": "Mössbauer parameters", "of": {"nucleus": "119Sn"}, "method": {"name": "r²SCAN+rVV10", "program": "dft", "known_error": "In our tests its isomer shifts missed 27 measured ones by 0.12 mm/s on average, and its splittings were typically a quarter off, and too large for tin(II)."}, "notes": ["The parameters are for atoms at rest. Velocities are for the γ ray of 23.87 keV. The splitting has the sign of eQVzz, for the excited level's tabulated quadrupole moment Q of −132 mb (Stone, IAEA, INDC(NDS)-0833, 2021).", "The isomer shift is against CaSnO₃ or SnO₂, from the density at the nucleus by a straight line that is fitted to the measured shifts of 27 sites. How well it ranks similar crystals hasn't been tested.", "Spin–orbit coupling is left out, which can move the gradients at and beside Sn. In our tests it moved some heavy elements' by next to nothing, and Bi's in Bi₂Se₃ by over half.", "Where the asymmetry is near 1, the signs and Vzz's axis say little.", "The remaining notes are on the crystal's structure and ground state.", "The gap in r²SCAN+rVV10 is typically 20 to 30% too narrow, by our tests."], "structure": {"cell": {"a": 13.92, "b": 7.198, "c": 10.044, "beta": 124.5}, "sites": [["Cs", "2a", 0, 0, 0], ["Cs", "2a", 0.1619, 0, 0.7199], ["Cs", "2a", 0.3823, 0, 0.5411], ["Cs", "2a", 0.7753, 0, 0.1745], ["Sn", "2a", 0.6943, 0, 0.5431], ["Ge", "2a", 0.4576, 0, 0.1736], ["S", "2a", 0.2872, 0, 0.1318], ["S", "2a", 0.4668, 0, 0.9661], ["S", "2a", 0.6886, 0, 0.7711], ["S", "2a", 0.8775, 0, 0.5848], ["S", "4b", 0.0667, 0.2583, 0.3471]], "relaxed_in": "r²SCAN+rVV10", "starting_structure": "a calculated one from the Open Quantum Materials Database"}, "values": {"sites": {"Sn": {"isomer_shift_mm_per_s": 1.29, "quadrupole_splitting_mm_per_s": 1.32, "Vzz_1e21_V_per_m2": 13.8, "asymmetry": 0.98}}}, "ground_state": {"method": "r²SCAN+rVV10", "program": "dft", "energy_above_hull_meV_per_atom": 2, "magnetic_order": "none"}, "notes_on_the_results": {"notes": ["At Sn the asymmetry is so near 1 that the quadrupole splitting and Vzz have no sign.", "By Löwdin's projections, Sn's valence shell holds 1.13 s and 2.00 p electrons, of which the p orbital along the axis of Vzz holds 0.70 electrons, and the two across it 0.65 each on average. These counts move charge from anions to cations, so they compare only between sites with like neighbours, and to about 0.03 electron. In our tests an imbalance of under 0.2 electron followed the gradient poorly. In a few test crystals an s electron was worth about +3.6 mm/s of shift, and a p electron −0.4.", "The remaining notes are on the crystal's structure and ground state.", "The crystal's relaxation began in space group P1 with 12 atoms in the primitive cell, and ended within 0.03 Å of the higher symmetry of space group Cm."]}, "run_times": {"this_property": ["r²SCAN+rVV10 single point with electric field gradients (12 atoms, 120 k-points): 15 s on 16 vCPUs (Intel Xeon).", "r²SCAN+rVV10 single point (12 atoms, 120 k-points): 32 s on 16 vCPUs (Intel Xeon).", "Together these used 13 vCPU-minutes."]}}